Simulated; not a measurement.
{"formula": "ZnTe", "space_group": "P6_422", "property": "core-level binding energy in X-ray photoemission", "of": {"line": "Zn 2p3/2"}, "method": {"name": "HSE06 without the valence electrons' spin–orbit coupling, with a core electron taken out of one atom in a supercell of 54 atoms, and the valence electrons relaxed (ΔSCF)", "program": "dft", "known_error": "In our tests without moments, this calculation in HSE06 put 15 measured lines of elements past Ti too low by 0.4 to 2.8 eV, so only differences between one element's crystals should be set against measurements."}, "notes": ["The hole leaves the supercell charged. The DFT code adds 0.17 eV for its periodic images, with the electrons' permittivity of 10.0 to 12.6 that it gives in r²SCAN.", "Counted from the valence band's top, an energy tells as much of that top as of the atom's charge, and a spectrum that is counted from the Fermi level would lie higher.", "If the valence band's top is mainly of the p states of Te, spin–orbit coupling would raise it, and the energy with it, by tenths of an eV.", "The energies are the calculation's own, with no measured line to set their scale. In the supercell, the DFT code's search for a lower state of the electrons was off. Satellites, vibrations and surfaces are left out.", "The remaining notes are on the crystal's structure and ground state.", "Without spin–orbit coupling, a narrow gap in r²SCAN+rVV10 of a compound of Sb, Te, Hg or Tl can be too wide as well as too narrow.", "With spin–orbit coupling a gap in r²SCAN+rVV10 is usually too narrow, so it needn't be nearer the real one than the gap without."], "structure": {"cell": {"a": 4.272, "c": 9.674}, "sites": [["Zn", "3c", 0.5, 0, 0], ["Te", "3d", 0.5, 0, 0.5]], "relaxed_in": "r²SCAN+rVV10", "starting_structure": "a calculated one from the Materials Project"}, "values": {"binding_energy_from_the_valence_band_top_eV": 1019.06, "counted_from": "the valence band's top"}, "ground_state": {"method": "r²SCAN+rVV10", "program": "dft", "energy_above_hull_meV_per_atom": 141, "magnetic_order": "none"}, "notes_on_the_results": {"notes": ["The same calculation in plain r²SCAN gives 1024.52 eV. Part of that difference is the core's own, and alike in all of the element's crystals.", "The remaining notes are on the crystal's structure and ground state.", "The crystal's relaxation began in space group P3_121 with 6 atoms in the primitive cell, and ended within 0.03 Å of the higher symmetry of space group P6_422.", "The crystal lies 141 meV per atom above another structure of this formula, a measured one (COD 1540181) in space group F-43m."]}, "run_times": {"this_property": ["HSE06 single point (6 atoms, 81 k-points): 14 s on 16 vCPUs (AMD EPYC).", "r²SCAN DFPT permittivity and Born charges with their ground state (6 atoms, 243 k-points, further k-points of its own for the field's response): 26 s on 16 vCPUs (AMD EPYC).", "pydefect, image-charge correction: 1 s on 4 vCPUs (AMD EPYC).", "HSE06 ΔSCF core-level binding energy from a ground state and a spin-polarised core-hole run (54 atoms, 9 k-points): 26 min on 32 vCPUs (AMD EPYC).", "r²SCAN+rVV10 single point (6 atoms, 81 k-points): 5 s on 4 vCPUs (AMD EPYC).", "r²SCAN single point (6 atoms, 81 k-points): 4 s on 4 vCPUs (AMD EPYC).", "r²SCAN ΔSCF core-level binding energy from a ground state and a spin-polarised core-hole run (54 atoms, 9 k-points): 3.4 min on 16 vCPUs (AMD EPYC).", "Together these used 15 vCPU-hours."]}}